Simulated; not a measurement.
{"formula": "CaZnPBr", "space_group": "R-3m", "property": "effective masses", "method": {"name": "r²SCAN+rVV10 without spin–orbit coupling or phonons, as the bare bands' conductivity masses, averaged over each edge's carriers at 300 K", "program": "The DFT code and BoltzTraP2 26.3.1", "known_error": "In our tests against HSE06 with spin–orbit coupling, r²SCAN's mean masses were 8% off for the electrons of 12 semiconductors and 13% off for the holes of nine, which were mostly too light."}, "notes": ["A carrier's mass is the harmonic mean over directions.", "The distance to the next band is the least at one k-point, among the states within 0.1 eV of the edge.", "Spin–orbit coupling splits a degenerate valence top, and can make the holes' density-of-states mass lighter.", "Values are capped at 50 mₑ. A heavier mass is only rough, and the interpolation's noise can make it far too light.", "Coordinates of k are in the reciprocal axes of the conventional cell.", "The remaining notes are on the crystal's structure and ground state.", "The gap in r²SCAN+rVV10 is typically 20 to 30% too narrow, by our tests."], "caution": "Some of these results are doubtful; see the notes after them.", "structure": {"cell": {"a": 4.045, "c": 39.667}, "sites": [["Ca", "6c", 0, 0, 0.0853], ["Zn", "6c", 0, 0, 0.3107], ["P", "6c", 0, 0, 0.3737], ["Br", "6c", 0, 0, 0.2067]], "relaxed_in": "r²SCAN+rVV10", "starting_structure": "a calculated one from the Alexandria database"}, "values": {"electron_mass_mₑ": 0.3, "electron_masses_by_direction_mₑ": {"in the ab plane": 0.2, "along c": 14}, "electron_density_of_states_mass_mₑ": 1.0, "effective_density_of_conduction_states_at_300_K_per_cm3": 2.6e+19, "conduction_bottom_at": "zone-boundary point k = (0, 0, 1.5)", "distance_to_the_next_conduction_band_eV": 0.53, "hole_mass_mₑ": 0.79, "hole_masses_by_direction_mₑ": {"in the ab plane": 0.53, "along c": "over 50"}, "hole_density_of_states_mass_mₑ": 2.1, "effective_density_of_valence_states_at_300_K_per_cm3": 7.4e+19, "valence_top_at": "Γ", "distance_to_the_next_valence_band_eV": 0.0}, "ground_state": {"method": "r²SCAN+rVV10", "program": "dft", "energy_above_hull_meV_per_atom": 13, "magnetic_order": "none"}, "notes_on_the_results": {"notes": ["The conduction band comes within 0.02 eV of its bottom at Γ too.", "Holes, whose edge lies at Γ: 0.53 mₑ in the ab plane and 180 along c, with a harmonic mean of 0.79. Their density-of-states mass, with all bands and valleys, is 2.06 mₑ. Two bands meet at the edge, to within 5 meV.", "HSE06 puts the conduction bottom at zone-boundary point k = (0, 0.5, 1), so the electrons' masses may differ from these."]}, "run_times": {"this_property": ["r²SCAN+rVV10 single point with band energies, 2 runs (8 atoms, 64 k-points): 8 s (bands at 42 k-points) and 8 s (bands at 1 k-point) on 4 vCPUs (Intel Xeon).", "r²SCAN+rVV10 single point with band energies, 5 runs (8 atoms, 64 k-points): from 6 s (bands at 255 k-points) to 14 s (bands at 150 k-points) on 16 vCPUs (Intel Xeon), summing to 44 s.", "BoltzTraP2, band interpolation and Boltzmann transport (8 atoms, 4 bands, 664 irreducible k-points): 22 s on 4 vCPUs (AMD EPYC).", "Together these used 14 vCPU-minutes."]}}